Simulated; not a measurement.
{"formula": "Gd5Sn4", "space_group": "Pnma", "property": "Mössbauer parameters", "of": {"nucleus": "155Gd"}, "method": {"name": "r²SCAN", "program": "dft", "known_error": "In our tests its isomer shifts missed 17 measured ones by 0.02 mm/s on average, of a range of 0.7."}, "notes": ["The parameters are for atoms at rest. Velocities are for the γ ray of 86.5 keV. The coupling is eQVzz, for the ground level's tabulated quadrupole moment Q of +1270 mb (Stone, IAEA, INDC(NDS)-0833, 2021). A site's number counts its element's sites in the structure's order.", "The isomer shift is against a source in SmPd₃, from the density at the nucleus by a straight line that is fitted to the measured shifts of 17 sites. Thirteen of those sites are in closely related silicides, and none is in an oxide. In our tests on three metals, Vzz was 0.4 to 1.6 times the measured one.", "Spin–orbit coupling is left out, which can move the gradients at and beside Gd and Sn. In our tests it moved some heavy elements' by next to nothing, and Bi's in Bi₂Se₃ by over half.", "The gradients are those of the magnetic state, whose order, uneven filling of the orbitals or slight distortion can give a site a gradient or an asymmetry that the structure's symmetry forbids.", "Where the asymmetry is near 1, the signs and Vzz's axis say little.", "The remaining notes are on the crystal's structure and ground state.", "r²SCAN can choose the wrong magnetic order in a metal."], "structure": {"cell": {"a": 7.99, "b": 15.623, "c": 8.304}, "sites": [["Gd", "4c", 0.1585, 0.25, -0.001], ["Gd", "8d", -0.0035, 0.0935, 0.6818], ["Gd", "8d", 0.1656, 0.6251, 0.83], ["Sn", "4c", 0.0321, 0.25, 0.3968], ["Sn", "4c", 0.2914, 0.25, 0.6452], ["Sn", "8d", 0.1723, 0.0402, 0.0341]], "relaxed_in": "r²SCAN", "starting_structure": "a calculated one from the Open Quantum Materials Database"}, "values": {"sites": {"Gd1": {"isomer_shift_mm_per_s": 0.4, "quadrupole_coupling_mm_per_s": -2.36, "Vzz_1e21_V_per_m2": -5.36, "asymmetry": 0.18, "Vzz_axis": "towards a neighbouring Sn"}, "Gd2": {"isomer_shift_mm_per_s": 0.56, "quadrupole_coupling_mm_per_s": 1.59, "Vzz_1e21_V_per_m2": 3.62, "asymmetry": 0.97}, "Gd3": {"isomer_shift_mm_per_s": 0.45, "quadrupole_coupling_mm_per_s": -2.16, "Vzz_1e21_V_per_m2": -4.9, "asymmetry": 0.82, "Vzz_axis": "at 77° to its shortest bond (to Sn)"}}, "mean_isomer_shift_mm_per_s": 0.49}, "ground_state": {"method": "r²SCAN", "program": "dft", "energy_above_hull_meV_per_atom": 0, "magnetic_order": "ferromagnetic"}, "notes_on_the_results": {"notes": ["At Gd2 the asymmetry is so near 1 that the quadrupole coupling and Vzz have no sign.", "No hyperfine field is given, since in our tests at Eu and Gd its contact part was 3 to 8 times the whole measured field."]}, "run_times": {"this_property": ["r²SCAN single point with electric field gradients, 2 runs (36 atoms, spin-polarised): 6.8 min (100 k-points) and 6.8 min (72 k-points) on 16 vCPUs (Intel Xeon)."]}}